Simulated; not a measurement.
{"material": "amorphous Co₇₄Zr₁₄Fe₁₂", "nominal_atomic_percent": {"Co": 74.0, "Fe": 12.0, "Zr": 14.0}, "how_its_cells_were_made": "The learned potential PET-OMat-S 1.0 cooled 4 melts of about 100 atoms (starting temperature 1800 to 2000 K) at 14 to 15 K/ps, with its pressure corrected to DFT's, to 45% of their starting temperature, and then to 300 K in a few ps. VASP, in r²SCAN at one k-point, with collinear spin from a ferromagnetic start, then relaxed each glass's atoms and volume at 0 K. So fast a quench leaves more disorder than a real glass has, and the composition may really crystallise or unmix.", "cell": "Number 3 of 4. One cell's values scatter about the glass's.", "atoms_in_the_cell": {"Co": 74, "Fe": 12, "Zr": 14}, "structure": {"method": "A learned potential's quench, relaxed in r²SCAN by VASP.", "cubic_cell_side_angstrom": 10.79, "positions_angstrom": {"Co": [[5.34, 4.9, 8.14], [0.88, 2.21, 0.3], [3.17, 7.02, 2.76], [6.06, 9.21, 5.83], [6.47, 3.17, 6.36], [6.31, 4.53, 1.98], [6.92, 2.26, 10.71], [2.45, 0.26, 5.2], [3.3, 6.08, 7.6], [8.49, 6.33, 4.82], [2.09, 2.58, 5.05], [7.01, 6.39, 0.22], [1.28, 5.69, 9.04], [3.91, 8.77, 1.29], [2.23, 1.65, 7.33], [6.12, 9.69, 8.07], [1.63, 4.47, 0.51], [9.24, 2.08, 10.59], [1.39, 8.21, 1.85], [0.15, 1.79, 8.76], [9.35, 10.38, 3.88], [0.67, 1.36, 3.63], [2.35, 8.15, 8.13], [6.29, 6.92, 5.03], [7.86, 8.53, 4.41], [2.5, 0.94, 9.68], [3.51, 1.44, 3.38], [3.22, 3.81, 7.22], [9.92, 7.49, 3.03], [0.18, 0.05, 10.49], [5.73, 4.46, 10.49], [10.22, 8.91, 7.48], [7.15, 5.44, 6.62], [4.42, 3.58, 3.72], [1.36, 7.54, 4.22], [3.36, 2.65, 0.35], [7.18, 6.19, 8.78], [5.08, 10.67, 2.38], [6.95, 10.62, 4.14], [6.3, 8.64, 0.88], [2.61, 9.41, 10.23], [9.24, 6.15, 9.88], [5.59, 7.26, 7.3], [6.0, 1.95, 3.84], [8.79, 1.94, 7.06], [2.43, 6.72, 0.34], [4.93, 5.07, 5.86], [5.23, 2.38, 1.58], [3.68, 4.69, 1.69], [5.0, 6.61, 1.31], [0.71, 9.77, 3.7], [8.25, 10.22, 6.42], [2.0, 3.25, 9.21], [1.2, 10.31, 8.33], [8.43, 10.61, 0.17], [2.06, 3.15, 2.54], [10.44, 3.45, 1.81], [7.95, 2.89, 2.11], [6.36, 0.85, 6.36], [3.53, 4.91, 9.81], [10.49, 4.09, 9.92], [8.81, 7.68, 0.91], [7.83, 7.91, 6.74], [3.04, 9.38, 3.47], [8.96, 4.15, 5.8], [7.33, 6.75, 2.66], [9.48, 0.01, 8.65], [5.48, 8.43, 3.25], [0.11, 3.63, 4.16], [9.1, 4.95, 3.0], [8.42, 4.53, 0.58], [7.18, 0.78, 1.9], [4.3, 2.12, 5.79], [10.69, 5.8, 4.89]], "Fe": [[9.88, 1.03, 1.9], [6.94, 4.43, 4.29], [4.68, 10.65, 4.74], [10.59, 5.97, 0.9], [7.31, 0.88, 8.67], [4.99, 5.86, 3.54], [1.5, 9.14, 6.08], [1.16, 5.58, 2.67], [10.29, 9.48, 1.5], [10.04, 8.32, 5.3], [1.26, 6.78, 6.63], [7.92, 9.36, 2.28]], "Zr": [[2.13, 0.22, 1.56], [2.55, 5.02, 4.83], [0.28, 8.15, 9.9], [3.83, 10.37, 7.51], [7.91, 8.66, 9.31], [8.0, 3.69, 8.66], [4.68, 7.56, 9.64], [0.45, 3.69, 7.01], [3.79, 7.82, 5.47], [9.64, 6.28, 7.44], [5.2, 10.73, 10.54], [4.83, 2.43, 8.7], [10.74, 0.55, 6.12], [8.6, 2.03, 4.43]]}}, "density": {"method": "The volume that VASP's r²SCAN gave after the learned potential's quench.", "known_error": "Against 31 measured amorphous metals it was 3% high on average, and its root-mean-square error in a change was 9%.", "g_per_cm3": 8.34}}